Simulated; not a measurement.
{"formula": "Rh4Pt", "space_group": "Immm", "property": "relaxed structure and formation energy", "method": {"name": "r²SCAN", "program": "dft", "known_error": "On alloys and other crystals with few anions or none in our tests, it missed measured formation enthalpies by 0.05 eV per atom and volumes by 1.5% on average. Its competing phases and elements may have used any of our builds. Put on one zero, their energies agreed within 0.13 meV per atom in nine of ten, but about one magnetic run in fifty ended in another state."}, "notes": ["A learned potential took the relaxation's first steps, and DFT finished it. No distortion of lower symmetry was looked for, except any that an order of spins or orbitals brings, so the crystal may be unstable against one.", "The values with spin–orbit coupling rest on a further run, with no atom moved. All the others leave it out.", "The hull is built from a list of measured and predicted phases of these elements, in the same method. Most of those were relaxed by a learned potential and then loosely by DFT, which in a few left the potential's cell as it was.", "In our tests the cohesive energies of 22 transition metals missed by 0.4 eV per atom on average, and a compound carries its elements' errors in proportion.", "The states at the Fermi level are averaged over about 0.1 eV.", "A label such as Rh1 counts that element's sites, in the structure's order.", "The formation energy is relative to fcc Rh and fcc Pt."], "structure": {"cell": {"a": 2.706, "b": 3.825, "c": 13.557}, "sites": [["Rh", "4i", 0, 0, 0.2011], ["Rh", "4i", 0, 0, 0.3974], ["Pt", "2a", 0, 0, 0]], "relaxed_in": "r²SCAN", "before_relaxation": {"source": "a calculated one from the Alexandria database", "space_group": "Immm", "cell": {"a": 2.736, "b": 3.853, "c": 13.717}, "sites": [["Rh", "4i", 0, 0, 0.2011], ["Rh", "4i", 0, 0, 0.3977], ["Pt", "2a", 0, 0, 0]]}}, "values": {"formation_energy_eV_per_atom": -0.012, "energy_above_hull_meV_per_atom": 7, "cohesive_energy_eV_per_atom": 5.5, "band_gap_eV": 0.0, "states_at_fermi_level_per_eV_per_atom": 1.36, "unenhanced_sommerfeld_coefficient_mJ_per_K2_per_mol_of_atoms": 3.2, "density_g_per_cm3": 14.36, "volume_Å3_per_atom": 14.03, "magnetic_order": "none", "formation_energy_with_spin_orbit_eV_per_atom": -0.016, "band_gap_with_spin_orbit_eV": 0.0, "states_at_fermi_level_with_spin_orbit_per_eV_per_atom": 1.34, "dimensions_of_bonding": 3, "is_polar": false, "nearest_neighbours_Å": {"Rh–Rh": 2.66, "Pt–Pt": 2.71}, "neighbours": {"Rh1": "11 Rh at 2.66 to 2.71 Å and 1 Pt at 2.73 Å [cuboctahedron]", "Rh2": "8 Rh at 2.66 to 2.78 Å and 4 Pt at 2.72 Å [cuboctahedron]", "Pt": "2 Pt at 2.71 Å and 10 Rh (8 at 2.72 and 2 at 2.73 Å) [cuboctahedron]"}, "lowest_mixture_of_other_formulas": [{"formula": "Rh5Pt", "space_group": "Cmmm", "share_of_atoms": 0.6, "formation_energy_eV_per_atom": -0.017, "structure_is_from": "Alexandria"}, {"formula": "Rh3Pt", "space_group": "I4/mmm", "share_of_atoms": 0.4, "formation_energy_eV_per_atom": -0.023, "structure_is_from": "the Materials Project"}], "energy_above_that_mixture_meV_per_atom": 7}, "notes_on_the_results": {"notes": ["Another structure of this formula, one from Alexandria in space group I4/m, lies 6 meV per atom below the crystal. That structure has a formation energy of −0.019 eV per atom and 14.0 Å³ per atom, and is listed with 5 atoms in its primitive cell. On its own mesh of k-points, that structure's gap is zero in r²SCAN.", "The relaxed crystal is itself among the listed phases, one from Alexandria.", "No lower state came from starting with parallel or opposed spins."]}, "run_times": {"relaxation_and_ground_state": ["The learned potential PET-MAD, first guess at the structure, which DFT may not use (5 atoms): 14 s on 4 vCPUs (AMD EPYC).", "r²SCAN single point, 15 runs: from 8 s (5 atoms, 120 k-points, spin-polarised) to 27 s (10 atoms, 240 k-points, spin-polarised, light settings) on 4 vCPUs (AMD EPYC), summing to 3.8 min.", "r²SCAN single point (10 atoms, 240 k-points, spin-polarised, light settings): 11 s on 16 vCPUs (AMD EPYC).", "r²SCAN relaxation (5 atoms, 560 k-points, 7 steps): 18 s on 4 vCPUs (AMD EPYC).", "r²SCAN relaxation (5 atoms, 1,280 k-points, 4 steps): 11 s on 16 vCPUs (AMD EPYC).", "r²SCAN single point with band energies (5 atoms, 560 k-points, bands at 535 k-points): 21 s on 4 vCPUs (AMD EPYC).", "r²SCAN single point with density of states (5 atoms, 384 k-points, 3,072-point k-mesh for the density of states): 20 s on 4 vCPUs (AMD EPYC).", "r²SCAN+SOC single point with density of states (5 atoms, 384 k-points, 3,072-point k-mesh for the density of states): 20 s on 16 vCPUs (AMD EPYC).", "Together these used 31 vCPU-minutes."]}}